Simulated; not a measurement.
{"formula": "Cs2LiInF6", "space_group": "Fm-3m", "property": "refractive index and optical absorption", "method": {"name": "r²SCAN by independent particles, moved to HSE06's gap, without excitons, local fields, phonons or spin–orbit coupling", "program": "dft", "known_error": "In our tests on 54 crystals with direct gaps over 1.2 eV, it missed the refractive index measured below the gap by 3% on average, while Abbe numbers were about a quarter too high, and absorption near the edge was often only half the measured."}, "notes": ["The onsets rest on HSE06's gap, which is too narrow in such halides, and leave out excitons, which lower a real edge and so take back part of that error. In our tests on five, that gap lay from 1.5 eV under the measured edge of absorption to 0.3 above it.", "The remaining notes are on the crystal's structure and ground state.", "The gap of a halide in r²SCAN is typically 25 to 35% too narrow, by our tests."], "caution": "Some of these results are doubtful; see the notes after them.", "structure": {"cell": {"a": 8.688}, "sites": [["Cs", "8c", 0.25, 0.25, 0.25], ["Li", "4a", 0, 0, 0], ["In", "4b", 0.5, 0.5, 0.5], ["F", "24e", 0.2578, 0, 0]], "relaxed_in": "r²SCAN", "starting_structure": "a calculated one from the Materials Project"}, "values": {"refractive_index_at_long_wavelengths": 1.54, "electronic_permittivity": 2.36, "refractive_index_at_589_nm": 1.54, "abbe_number": 84, "onset_of_direct_absorption_at_1_per_μm_eV": 7.73, "onset_above_band_gap_eV": 0.03, "onset_of_direct_absorption_at_10_per_μm_eV": 8.09, "direct_absorption_at_589_nm_per_μm": 0, "efficiency_of_an_ideal_solar_cell_0.5_μm_thick_by_direct_absorption_percent": 0.0}, "ground_state": {"method": "r²SCAN", "program": "dft", "energy_above_hull_meV_per_atom": 24, "magnetic_order": "none"}, "notes_on_the_results": {"notes": ["Every transition is moved up by 1.30 eV, which makes the least direct gap 7.73 eV, as in HSE06. The band gap in HSE06 is 7.71 eV, and without phonons nothing is absorbed between the two.", "The transition across r²SCAN's least direct gap, at Γ, is allowed: its Kane energy 2|p|²/m is 5.59 eV, as a mean over polarisations. That is summed over the 3 transitions within about 0.03 eV of the lowest.", "Up to 15 eV, the mean ε₂, smoothed by 0.1 eV, has peaks of 1.1 at 8.8 eV, 3.1 at 12.3 eV and 2.7 at 14.3 eV.", "Spin–orbit coupling, which is left out, narrows the band gap by 0.07 eV, and may move the onsets by as much."]}, "run_times": {"this_property": ["HSE06 single point with band energies (10 atoms, 3×3×3 k-mesh, bands at 4 k-points): 5 s on 16 vCPUs (AMD EPYC).", "r²SCAN single point with independent-particle optics (10 atoms, 5×5×5 k-mesh, 75 bands, k·p interpolation between the k-points): 23 s on 4 vCPUs (Intel Xeon).", "r²SCAN single point with independent-particle optics (10 atoms, 5×5×5 k-mesh, 1 k-point for the optics, 23 empty bands): 7 s on 4 vCPUs (Intel Xeon).", "Together these used 3.3 vCPU-minutes."]}}